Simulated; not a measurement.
{"material": "amorphous Ge₄₄Sb₂₀Se₃₆", "nominal_atomic_percent": {"Ge": 44.0, "Sb": 20.0, "Se": 36.0}, "how_its_cells_were_made": "A learned potential (a NEP) cooled 6 melts of about 100 atoms (starting temperature 1200 K) at 0.7 K/ps, under 0.3 GPa, and another, PET-MAD, annealed them. VASP, in r²SCAN+rVV10 without spin, then relaxed each glass's atoms and volume at 0 K. The melts were cooled under a load, which was chosen to bring six trial glasses near their measured densities. So fast a quench leaves more disorder than a real glass has, and the composition may really crystallise or unmix.", "cell": "Number 4 of 6. One cell's values scatter about the glass's.", "atoms_in_the_cell": {"Ge": 44, "Sb": 20, "Se": 36}, "structure": {"method": "A learned potential's quench, last relaxed in r²SCAN+rVV10 by our DFT code.", "cubic_cell_side_angstrom": 14.058, "positions_angstrom": {"Ge": [[12.25, 8.09, 4.05], [3.25, 12.53, 11.96], [10.82, 7.26, 0.28], [5.75, 5.13, 6.29], [10.46, 5.88, 12.25], [1.13, 11.87, 10.95], [0.88, 5.22, 10.32], [7.58, 6.17, 9.79], [8.99, 9.6, 2.68], [11.26, 5.79, 9.84], [6.03, 13.65, 6.91], [11.65, 9.53, 13.92], [9.8, 6.84, 5.82], [1.48, 1.83, 4.96], [7.42, 9.84, 9.09], [3.47, 2.42, 7.86], [12.6, 13.29, 13.55], [0.1, 9.79, 0.19], [12.58, 6.71, 1.91], [10.03, 13.28, 13.28], [2.63, 12.43, 6.97], [5.46, 8.56, 12.26], [3.79, 2.36, 5.42], [6.05, 10.82, 0.97], [9.51, 0.29, 6.68], [8.9, 11.09, 12.51], [4.31, 13.96, 1.28], [2.83, 3.57, 0.14], [11.28, 2.32, 11.32], [0.83, 13.62, 5.64], [9.5, 6.82, 8.37], [0.85, 11.78, 8.52], [4.02, 0.04, 8.29], [1.81, 5.7, 5.25], [3.66, 10.24, 12.68], [13.82, 2.02, 11.6], [1.57, 7.61, 3.58], [1.96, 1.73, 12.83], [4.08, 8.27, 6.11], [7.4, 9.4, 13.58], [8.51, 7.78, 1.08], [8.27, 2.15, 13.03], [12.16, 12.14, 6.89], [2.34, 13.61, 13.94]], "Sb": [[5.74, 0.75, 4.47], [4.21, 10.43, 7.61], [6.87, 6.22, 2.53], [0.97, 7.31, 0.95], [1.21, 4.15, 2.23], [6.78, 3.92, 0.73], [5.07, 14.01, 10.76], [4.7, 4.6, 8.72], [9.06, 4.98, 3.98], [6.82, 11.06, 6.73], [5.51, 7.88, 9.64], [14.03, 3.84, 6.01], [12.77, 12.52, 4.29], [10.16, 9.43, 5.05], [4.58, 2.5, 1.9], [11.31, 0.98, 3.88], [4.09, 4.73, 4.26], [0.94, 3.05, 8.62], [4.78, 4.89, 12.79], [0.4, 12.29, 1.21]], "Se": [[9.15, 0.73, 0.83], [8.17, 6.54, 12.06], [0.18, 9.4, 4.3], [9.57, 0.49, 11.21], [3.79, 8.49, 3.76], [13.36, 6.78, 9.38], [13.2, 10.24, 7.88], [13.77, 4.44, 12.24], [6.99, 3.88, 9.67], [7.66, 3.77, 5.8], [10.16, 12.53, 8.06], [12.21, 6.66, 5.97], [10.35, 3.69, 13.26], [7.0, 10.89, 3.14], [2.67, 6.44, 11.13], [13.02, 1.51, 13.96], [12.66, 4.35, 2.16], [2.41, 6.99, 7.21], [9.69, 9.15, 8.73], [10.71, 10.99, 1.58], [3.9, 2.17, 11.35], [3.68, 10.31, 1.03], [13.09, 12.9, 11.21], [6.38, 7.46, 6.29], [7.63, 11.71, 10.56], [11.19, 1.95, 6.31], [4.15, 12.97, 3.47], [13.71, 13.87, 7.85], [6.11, 12.99, 14.05], [0.96, 1.6, 2.64], [1.26, 9.6, 12.03], [4.71, 7.15, 0.0], [10.88, 10.01, 11.72], [7.64, 1.04, 7.91], [10.71, 3.56, 9.27], [9.13, 13.66, 4.43]]}}, "density": {"method": "The volume that VASP's r²SCAN+rVV10 gave after the learned potential's quench.", "known_error": "It was about 4% under the measured density in 32 chalcogenide glasses and films.", "g_per_cm3": 5.06}, "thermal_conductivity": {"method": "Calculated by the harmonic theory of Allen and Feldman, in r²SCAN+rVV10 without spin, by our plane-wave PAW DFT code. That relaxed the cell's atoms again at its volume, to 0.003 eV/Å, and found its force constants by perturbation theory, at 300 eV and Γ. They were interpolated to 4×4×4 wavevectors. The long-ranged forces of the Born charges are left out in this cell, where the filled and empty levels at that k-point, which may be a defect's, lie within 0.5 eV, and the levels there are smeared by 0.05 eV. A mode's diffusivity sums its couplings to the others by the heat flux, and we gave that sum's delta function a Gaussian's standard deviation of 0.42 meV, which is four spacings of the lower half of the modes. The modes have Bose–Einstein statistics, and the structure is frozen at every temperature. Anharmonicity, the long free paths of sound waves, any electrons' heat and a film's interfaces are left out.", "known_error": "It usually reads low, and it failed its check on changes. For about 35 chalcogenide glasses and films at room temperature, it gave a median of about 0.75 of the measured value, and 0.6 to 1.15 for eight in ten. Most bulk selenides read about 0.7, as did Ge₂Sb₂Te₅, the best-measured film, while one laboratory's films and two Te-rich glasses mostly read high. It followed the changes among bulk Ge–Ga–Se glasses, but among like tellurides it did worse than assuming none. Other temperatures are unchecked, and many such glasses soften or crystallise below 600 K.", "at_300_k_w_per_m_k": 0.184, "along_x_y_and_z_at_300_k_w_per_m_k": [0.199, 0.19, 0.164], "by_temperature_w_per_m_k": {"100 K": 0.166, "150 K": 0.176, "200 K": 0.181, "250 K": 0.183, "300 K": 0.184, "400 K": 0.185, "500 K": 0.186, "600 K": 0.186}}, "run_times": ["r²SCAN+rVV10 relaxation, perturbation theory and Allen–Feldman sums in our DFT code (100 atoms): 826 s on 16 vCPUs (AMD EPYC)."]}